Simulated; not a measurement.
{"formula": "Rh(Se2O5)(SeO4)", "space_group": "Cc", "property": "orbital make-up of the electronic states", "method": {"name": "r²SCAN, with Löwdin's projections of the states", "program": "our DFT code", "known_error": "In our tests on 61 crystals, our DFT code and VASP agreed within 0.05 eV on a centre and 1 point on a share nine times in ten, but another choice of orbitals often changes a share by 10 to 60% of itself, and typically moves a centre by 0.1 eV, or by 0.3 for an early metal's d and 0.7 for a metal's p."}, "notes": ["Our DFT code projects the states on free atoms' orbitals, made orthogonal by Löwdin's method, and our own script averages over energy, so counts and shares are approximate.", "A shell's centre is the mean energy of the middle 80% of its filled states, over all its element's atoms, and its marks are the means around their 10% and 90% points. Its count includes its share of the bonds, so a formally empty shell has one too.", "What a shell has below the lowest energy that is counted, as in the 2s bands of N, O and F, is left out, so its count can be short.", "Energies are from the valence-band top, and states are counted down to −12 eV. A shell may have gaps between its marks, so its centre is a mean and needn't be a level. Weight in a distant band can pull a mark far out, and the centre too.", "The shares of the highest filled and the lowest empty state are means over any states that are degenerate with them. Those within 0.3 eV can differ, since a flatter band nearby can outweigh that state.", "The rest of the states lies in shells that aren't named, such as most elements' outer s, or in no orbital, as between the atoms. Most metals' empty p shells aren't projected on, so their neighbours' counts and shares take in part of that weight.", "These states are calculated without spin–orbit coupling, which would split Se 4p.", "The remaining notes are on the crystal's structure and ground state.", "r²SCAN can choose the wrong magnetic order, or give one to a crystal that really has none."], "caution": "The crystal's structure or ground state is in some doubt; see the notes after the results.", "values": {"filled_shells": {"Rh 4d": {"electrons_per_atom": 6.9, "centre_eV": -3.19, "lower_mark_eV": -7.0, "upper_mark_eV": -0.4}, "Se 4p": {"electrons_per_atom": 1.8, "centre_eV": -5.71, "lower_mark_eV": -7.6, "upper_mark_eV": -2.0}, "O 2p": {"electrons_per_atom": 4.7, "centre_eV": -3.39, "lower_mark_eV": -7.1, "upper_mark_eV": -1.1}}, "shares_within_0.3_eV_of_the_valence_band_top_percent": {"O 2p": 51, "Rh 4d": 38, "Se 4p": 6, "the rest": 6}, "shares_within_0.3_eV_of_the_conduction_band_bottom_percent": {"Rh 4d": 53, "O 2p": 43, "Se 4p": 2, "the rest": 3}, "shares_of_the_highest_filled_state_percent": {"O 2p": 52, "Rh 4d": 36, "Se 4p": 5, "the rest": 6}, "shares_of_the_lowest_empty_state_percent": {"Rh 4d": 54, "O 2p": 41, "Se 4p": 3, "the rest": 3}, "other_spins_edge_below_the_valence_band_top_eV": 0.12, "other_spins_edge_above_the_conduction_band_bottom_eV": 1.6, "top_and_bottom_have_opposite_spins": false}, "structure": {"cell": {"a": 13.481, "b": 6.633, "c": 9.297, "beta": 119.03}, "sites": [["Rh", "4a", 0, 0.2031, 0], ["Se", "4a", 0.1043, 0.4531, 0.7882], ["Se", "4a", 0.2592, 0.0274, 0.2963], ["Se", "4a", 0.3675, 0.3802, 0.719], ["O", "4a", 0.018, 0.2806, 0.8017], ["O", "4a", 0.0233, 0.4781, 0.0833], ["O", "4a", 0.1427, 0.3647, 0.418], ["O", "4a", 0.1655, 0.1216, 0.1097], ["O", "4a", 0.2116, 0.3357, 0.7927], ["O", "4a", 0.3373, 0.2436, 0.3575], ["O", "4a", 0.3513, 0.1085, 0.732], ["O", "4a", 0.4554, 0.4245, 0.9252], ["O", "4a", 0.4824, 0.3728, 0.6883]], "relaxed_in": "r²SCAN", "starting_structure": "a calculated one from the Alexandria database"}, "ground_state": {"method": "r²SCAN", "program": "our DFT code", "energy_above_hull_meV_per_atom": 82, "magnetic_order": "ferromagnetic"}, "notes_on_the_results": {"notes": ["The remaining notes are on the crystal's structure and ground state.", "Without a U, the gap in r²SCAN of a compound with moments on an open d shell can be several times too narrow.", "The ground state leaves out spin–orbit coupling, which is strong on Rh, and can change or remove the moments, and with them the order and any gap."]}, "run_times": {"this_property": ["Our DFT code, r²SCAN single point with density of states (26 atoms, 6×6×6 k-mesh, 11×11×11 k-mesh for the density of states, spin-polarised): 15 min on 16 vCPUs (AMD EPYC)."]}}